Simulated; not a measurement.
{"formula": "Hf5Ir6Zn", "space_group": "Immm", "property": "relaxed structure and formation energy", "method": {"name": "r²SCAN", "program": "dft", "known_error": "On alloys and other crystals with few anions or none in our tests, it missed measured formation enthalpies by 0.05 eV per atom and volumes by 1.5% on average. Its competing phases and elements may have used any of our builds. Put on one zero, their energies agreed within 0.13 meV per atom in nine of ten, but about one magnetic run in fifty ended in another state."}, "notes": ["A learned potential took the relaxation's first steps, and DFT finished it. No distortion of lower symmetry was looked for, except any that an order of spins or orbitals brings, so the crystal may be unstable against one.", "The values with spin–orbit coupling rest on a further run, with no atom moved. All the others leave it out.", "The hull is built from a list of measured and predicted phases of these elements, in the same method. Most of those were relaxed by a learned potential and then loosely by DFT, which in a few left the potential's cell as it was.", "In our tests the cohesive energies of 22 transition metals missed by 0.4 eV per atom on average, and a compound carries its elements' errors in proportion.", "The states at the Fermi level are averaged over about 0.1 eV.", "A label such as Hf1 counts that element's sites, in the structure's order.", "The formation energy is relative to hcp Hf, fcc Ir and hcp Zn.", "Our list of phases has no other structure of this formula, so none was compared."], "values": {"formation_energy_eV_per_atom": -0.919, "energy_above_hull_meV_per_atom": 50, "cohesive_energy_eV_per_atom": 7.25, "band_gap_eV": 0.0, "states_at_fermi_level_per_eV_per_atom": 0.42, "unenhanced_sommerfeld_coefficient_mJ_per_K2_per_mol_of_atoms": 1.0, "density_g_per_cm3": 17.42, "volume_Å3_per_atom": 16.77, "magnetic_order": "none", "formation_energy_with_spin_orbit_eV_per_atom": -0.916, "band_gap_with_spin_orbit_eV": 0.0, "states_at_fermi_level_with_spin_orbit_per_eV_per_atom": 0.41, "dimensions_of_bonding": 3, "is_polar": false, "nearest_neighbours_Å": {"Hf–Ir": 2.73, "Ir–Zn": 2.83}, "neighbours": {"Hf1": "8 Ir (4 at 2.76 and 4 at 2.81 Å) and 4 Hf at 3.10 Å [cuboctahedron]", "Hf2": "8 Ir (2 at 2.73, 4 at 2.82 and 2 at 2.93 Å), 2 Zn at 2.94 Å and 4 Hf (2 at 3.13 and 2 at 3.60 Å)", "Hf3": "8 Ir (2 at 2.77, 4 at 2.80 and 2 at 2.82 Å) and 6 Hf (2 at 3.10, 2 at 3.13 and 2 at 3.60 Å)", "Ir1": "6 Hf (2 at 2.73, 2 at 2.76 and 2 at 2.82 Å), 2 Zn at 2.85 Å and 4 Ir at 3.06 Å", "Ir2": "7 Hf at 2.77 to 2.93 Å, 1 Zn at 2.83 Å and 4 Ir (2 at 3.04 and 2 at 3.06 Å) [cuboctahedron]", "Zn": "8 Ir (4 at 2.83 and 4 at 2.85 Å) and 4 Hf at 2.94 Å [cuboctahedron]"}, "lowest_mixture_of_other_formulas": [{"formula": "HfIr", "space_group": "Cmcm", "share_of_atoms": 0.667, "formation_energy_eV_per_atom": -1.053, "structure_is_by_analogy": true}, {"formula": "HfIr2Zn", "space_group": "Fm-3m", "share_of_atoms": 0.333, "formation_energy_eV_per_atom": -0.802, "structure_is_from": "the Materials Project"}], "energy_above_that_mixture_meV_per_atom": 50}, "structure": {"cell": {"a": 4.312, "b": 7.192, "c": 12.977}, "sites": [["Hf", "2a", 0, 0, 0], ["Hf", "4i", 0, 0, 0.3465], ["Hf", "4j", 0.5, 0, 0.1712], ["Ir", "4h", 0, 0.2595, 0.5], ["Ir", "8l", 0, 0.2479, 0.1675], ["Zn", "2d", 0.5, 0, 0.5]], "relaxed_in": "r²SCAN", "before_relaxation": {"source": "a calculated one from the Alexandria database", "space_group": "Immm", "cell": {"a": 4.345, "b": 7.2, "c": 13.068}, "sites": [["Hf", "2a", 0, 0, 0], ["Hf", "4i", 0, 0, 0.3445], ["Hf", "4j", 0.5, 0, 0.1701], ["Ir", "4h", 0, 0.2564, 0.5], ["Ir", "8l", 0, 0.2499, 0.1674], ["Zn", "2d", 0.5, 0, 0.5]]}}, "notes_on_the_results": {"notes": ["No lower state came from starting with parallel or opposed spins."]}, "run_times": {"relaxation_and_ground_state": ["The learned potential PET-MAD, first guess at the structure, which DFT may not use (12 atoms): 10 s on 4 vCPUs (AMD EPYC).", "r²SCAN single point, 9 runs (12 atoms): from 28 s (240 k-points, light settings) to 83 s (192 k-points, spin-polarised, light settings) on 4 vCPUs (Intel Xeon), summing to 7.1 min.", "r²SCAN single point, 5 runs: from 7 s (12 atoms, 480 k-points) to 80 s (24 atoms, 96 k-points, spin-polarised, light settings) on 16 vCPUs, summing to 3.2 min.", "r²SCAN relaxation, 2 runs (12 atoms): 12 s (192 k-points, 7 steps) and 17 s (480 k-points, 4 steps) on 16 vCPUs (AMD EPYC).", "r²SCAN single point with band energies (12 atoms, 243 k-points, bands at 193 k-points): 12 s on 16 vCPUs (AMD EPYC).", "r²SCAN single point with density of states (12 atoms, 135 k-points, 1,080-point k-mesh for the density of states): 16 s on 16 vCPUs (AMD EPYC).", "r²SCAN+SOC single point with density of states (12 atoms, 135 k-points, 1,080-point k-mesh for the density of states): 38 s on 16 vCPUs (AMD EPYC).", "Together these used 1.8 vCPU-hours."]}}